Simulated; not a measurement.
{"formula": "Mg4Ag5Ga2", "space_group": "P2/m", "property": "relaxed structure and formation energy", "method": {"name": "r²SCAN", "program": "dft", "known_error": "On alloys and other crystals with few anions or none in our tests, it missed measured formation enthalpies by 0.05 eV per atom and volumes by 1.5% on average. Its competing phases and elements may have used any of our builds. Put on one zero, their energies agreed within 0.13 meV per atom in nine of ten, but about one magnetic run in fifty ended in another state."}, "notes": ["A learned potential took the relaxation's first steps, and DFT finished it. No distortion of lower symmetry was looked for, except any that an order of spins or orbitals brings, so the crystal may be unstable against one.", "The hull is built from a list of measured and predicted phases of these elements, in the same method. Most of those were relaxed by a learned potential and then loosely by DFT, which in a few left the potential's cell as it was.", "In our tests the cohesive energies of 22 transition metals missed by 0.4 eV per atom on average, and a compound carries its elements' errors in proportion.", "The states at the Fermi level are averaged over about 0.1 eV.", "A label such as Mg1 counts that element's sites, in the structure's order.", "The formation energy is relative to hcp Mg, fcc Ag and α-Ga.", "Our list of phases has no other structure of this formula, so none was compared."], "structure": {"cell": {"a": 7.15, "b": 3.075, "c": 9.109, "beta": 93.86}, "sites": [["Mg", "2m", 0.2163, 0, 0.566], ["Mg", "2m", 0.3253, 0, 0.109], ["Ag", "1b", 0, 0.5, 0], ["Ag", "2n", 0.0687, 0.5, 0.3084], ["Ag", "2n", 0.3146, 0.5, 0.8374], ["Ga", "2n", 0.4381, 0.5, 0.366]], "relaxed_in": "r²SCAN", "before_relaxation": {"source": "a calculated one from the Alexandria database", "space_group": "P2/m", "cell": {"a": 7.197, "b": 3.018, "c": 9.459, "beta": 93.5}, "sites": [["Mg", "2m", 0.2111, 0, 0.5634], ["Mg", "2m", 0.3281, 0, 0.103], ["Ag", "1b", 0, 0.5, 0], ["Ag", "2n", 0.0713, 0.5, 0.3027], ["Ag", "2n", 0.3128, 0.5, 0.8332], ["Ga", "2n", 0.4391, 0.5, 0.3656]]}}, "values": {"formation_energy_eV_per_atom": -0.117, "energy_above_hull_meV_per_atom": 50, "cohesive_energy_eV_per_atom": 2.56, "band_gap_eV": 0.0, "states_at_fermi_level_per_eV_per_atom": 0.26, "unenhanced_sommerfeld_coefficient_mJ_per_K2_per_mol_of_atoms": 0.62, "density_g_per_cm3": 6.45, "volume_Å3_per_atom": 18.16, "magnetic_order": "none", "dimensions_of_bonding": 3, "is_polar": false, "nearest_neighbours_Å": {"Ga–Ga": 2.54, "Ag–Ga": 2.65, "Ag–Ag": 2.78, "Mg–Ag": 2.85, "Mg–Ga": 2.87}, "neighbours": {"Mg1": "6 Ag (2 at 2.85, 2 at 2.94 and 2 at 2.96 Å), 4 Ga (2 at 2.93 and 2 at 2.94 Å) and 3 Mg (2 at 3.07 and 1 at 3.24 Å)", "Mg2": "2 Ga at 2.87 Å, 8 Ag (4 at 2.91, 2 at 3.01 and 2 at 3.08 Å) and 3 Mg (2 at 3.07 and 1 at 3.29 Å)", "Ag1": "6 Ag (2 at 2.78, 2 at 2.82 and 2 at 3.07 Å) and 4 Mg at 2.91 Å", "Ag2": "1 Ga at 2.66 Å, 4 Ag (1 at 2.82, 1 at 2.96 and 2 at 3.07 Å) and 6 Mg (2 at 2.85, 2 at 2.94 and 2 at 3.08 Å)", "Ag3": "1 Ga at 2.65 Å, 4 Ag (1 at 2.78, 1 at 2.96 and 2 at 3.07 Å) and 6 Mg (2 at 2.91, 2 at 2.96 and 2 at 3.01 Å)", "Ga": "3 Ga (1 at 2.54 and 2 at 3.07 Å), 2 Ag at 2.65 and 2.66 Å and 6 Mg (2 at 2.87, 2 at 2.93 and 2 at 2.94 Å)"}, "lowest_mixture_of_other_formulas": [{"formula": "MgAgGa", "space_group": "P-62m", "share_of_atoms": 0.545, "formation_energy_eV_per_atom": -0.156, "structure_is_by_analogy": true}, {"formula": "MgAg", "space_group": "Pm-3m", "share_of_atoms": 0.273, "formation_energy_eV_per_atom": -0.211, "structure_is_from": "the Materials Project"}, {"formula": "MgAg3", "space_group": "Cmcm", "share_of_atoms": 0.182, "formation_energy_eV_per_atom": -0.13, "structure_is_by_analogy": true}], "energy_above_that_mixture_meV_per_atom": 50}, "notes_on_the_results": {"notes": ["No lower state came from starting with parallel spins."]}, "run_times": {"relaxation_and_ground_state": ["The learned potential PET-MAD, first guess at the structure, which DFT may not use (11 atoms): 18 s on 4 vCPUs (Intel Xeon).", "r²SCAN single point, 2 runs (11 atoms): 20 s (48 k-points, spin-polarised) and 22 s (162 k-points, light settings) on 4 vCPUs (Intel Xeon).", "r²SCAN single point, 3 runs (11 atoms): from 5 s (162 k-points, spin-polarised, light settings) to 19 s (440 k-points) on 16 vCPUs, summing to 35 s.", "r²SCAN relaxation, 2 runs (11 atoms): 19 s (192 k-points, 7 steps) and 42 s (440 k-points, 9 steps) on 16 vCPUs (Intel Xeon).", "r²SCAN single point with band energies (11 atoms, 216 k-points, bands at 312 k-points): 11 s on 16 vCPUs (Intel Xeon).", "Together these used 33 vCPU-minutes."]}}